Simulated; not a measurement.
{"formula": "Pt3GeBi2", "space_group": "Cmcm", "property": "orbital make-up of the electronic states", "method": {"name": "r²SCAN, with Löwdin's projections of the states", "program": "our DFT code", "known_error": "In our tests on 61 crystals, our DFT code and VASP agreed within 0.05 eV on a centre and 1 point on a share nine times in ten, but another choice of orbitals often changes a share by 10 to 60% of itself, and typically moves a centre by 0.1 eV, or by 0.3 for an early metal's d and 0.7 for a metal's p."}, "notes": ["Our DFT code projects the states on free atoms' orbitals, made orthogonal by Löwdin's method, and our own script averages over energy, so counts and shares are approximate.", "A shell's centre is the mean energy of the middle 80% of its filled states, over all its element's atoms, and its marks are the means around their 10% and 90% points. Its count includes its share of the bonds, so a formally empty shell has one too.", "Energies are from the Fermi level, and states are counted down to −12 eV, or −17 for Ge 4s, Ge 4p, Bi 6s and Bi 6p. A shell may have gaps between its marks, so its centre is a mean and needn't be a level. Weight in a distant band can pull a mark far out, and the centre too.", "Densities of states are of both spins, and are converged to about 5%, except beside narrow peaks and in dips. Those at the Fermi level are averaged over about 0.1 eV, so beside a steep edge they take in its tail.", "The rest of the states lies in shells that aren't named, such as most elements' outer s, or in no orbital, as between the atoms. Most metals' empty p shells aren't projected on, so their neighbours' counts and shares take in part of that weight.", "These states are calculated without spin–orbit coupling, which would split Bi 6p and Pt 5d."], "structure": {"cell": {"a": 12.086, "b": 7.397, "c": 5.584}, "sites": [["Pt", "4a", 0, 0, 0], ["Pt", "8e", 0.3733, 0, 0], ["Ge", "4c", 0, 0.3001, 0.25], ["Bi", "8g", 0.178, 0.8315, 0.25]], "relaxed_in": "r²SCAN", "starting_structure": "a calculated one from the Alexandria database"}, "values": {"filled_shells": {"Pt 5d": {"electrons_per_atom": 9.0, "centre_eV": -3.54, "lower_mark_eV": -5.5, "upper_mark_eV": -1.7}, "Ge 4s": {"electrons_per_atom": 1.5, "centre_eV": -9.24, "lower_mark_eV": -10.6, "upper_mark_eV": -2.4}, "Ge 4p": {"electrons_per_atom": 2.7, "centre_eV": -4.38, "lower_mark_eV": -6.9, "upper_mark_eV": -1.0}, "Bi 6s": {"electrons_per_atom": 1.9, "centre_eV": -11.02, "lower_mark_eV": -12.7, "upper_mark_eV": -3.6}, "Bi 6p": {"electrons_per_atom": 3.0, "centre_eV": -3.75, "lower_mark_eV": -6.7, "upper_mark_eV": -0.7}}, "states_at_the_fermi_level_per_eV_per_atom": 0.37, "mean_states_per_eV_per_atom_in_ranges_from_the_fermi_level": {"−1.5 to 0 eV": 0.49, "−0.3 to 0 eV": 0.43, "0 to 0.3 eV": 0.37, "0 to 1.5 eV": 0.39}, "shares_at_the_fermi_level_percent": {"Pt 5d": 36, "Bi 6p": 35, "Ge 4p": 11, "Bi 6s": 5, "Ge 4s": 4, "the rest": 9}, "states_at_the_fermi_level_per_eV_per_atom_of_its_element": {"Pt 5d": 0.26, "Ge 4s": 0.093, "Ge 4p": 0.25, "Bi 6s": 0.05, "Bi 6p": 0.39}}, "ground_state": {"method": "r²SCAN", "program": "our DFT code", "energy_above_hull_meV_per_atom": 44, "magnetic_order": "none"}, "notes_on_the_results": {"notes": ["Within 1.5 eV of the Fermi level the density of states, per eV and atom and averaged over about 0.1 eV, is highest (0.55) at −1.45 eV. Within 1.5 eV of the Fermi level it is lowest (0.30) at +0.90 eV."]}, "run_times": {"this_property": ["Our DFT code, r²SCAN single point with density of states (12 atoms, 252 k-points, 1,452-point k-mesh for the density of states): 40 s on 16 vCPUs (AMD EPYC)."]}}